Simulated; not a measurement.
{"formula": "SrCaSn2", "space_group": "P4/mmm", "property": "relaxed structure and formation energy", "method": {"name": "r²SCAN", "program": "dft", "known_error": "On alloys and other crystals with few anions or none in our tests, it missed measured formation enthalpies by 0.05 eV per atom and volumes by 1.5% on average. Its competing phases and elements may have used any of our builds. Put on one zero, their energies agreed within 0.13 meV per atom in nine of ten, but about one magnetic run in fifty ended in another state."}, "notes": ["A learned potential took the relaxation's first steps, and DFT finished it. No distortion of lower symmetry was looked for, except any that an order of spins or orbitals brings, so the crystal may be unstable against one.", "The values with spin–orbit coupling rest on a further run, with no atom moved. All the others leave it out.", "The hull is built from a list of measured and predicted phases of these elements, in the same method. Most of those were relaxed by a learned potential and then loosely by DFT, which in a few left the potential's cell as it was.", "The states at the Fermi level are averaged over about 0.1 eV.", "The formation energy is relative to fcc Sr (ferromagnetic in r²SCAN, unlike the real metal; the moments lower that metal by about 8 meV per Sr atom), fcc Ca and grey Sn.", "r²SCAN puts grey tin, the reference for Sn, about 0.1 eV per atom too far below white tin, the metal (against the real difference in Mehl et al., arXiv:2010.07168). So a metal's formation energy can be about 0.1 eV too high for each Sn atom, as our fit to measured intermetallics also finds, with a wide scatter. That changes its energy above the hull only where elemental Sn is a competing phase."], "values": {"formation_energy_eV_per_atom": -0.66, "energy_above_hull_meV_per_atom": 112, "cohesive_energy_eV_per_atom": 3.26, "band_gap_eV": 0.0, "states_at_fermi_level_per_eV_per_atom": 0.28, "unenhanced_sommerfeld_coefficient_mJ_per_K2_per_mol_of_atoms": 0.66, "density_g_per_cm3": 5.07, "volume_Å3_per_atom": 29.92, "magnetic_order": "none", "formation_energy_with_spin_orbit_eV_per_atom": -0.662, "band_gap_with_spin_orbit_eV": 0.0, "states_at_fermi_level_with_spin_orbit_per_eV_per_atom": 0.28, "dimensions_of_bonding": 3, "is_polar": false, "nearest_neighbours_Å": {"Ca–Sn": 3.45, "Sr–Sn": 3.45}, "neighbours": {"Sr": "8 Sn at 3.45 Å and 4 Ca at 3.58 Å", "Ca": "8 Sn at 3.45 Å and 4 Sr at 3.58 Å", "Sn": "4 Sr at 3.45 Å, 4 Ca at 3.45 Å and 4 Sn at 3.58 Å [cuboctahedron]"}, "lowest_mixture_of_other_formulas": [{"formula": "CaSn", "space_group": "Cmcm", "share_of_atoms": 0.5, "formation_energy_eV_per_atom": -0.75, "structure_is_from": "the Materials Project"}, {"formula": "SrSn", "space_group": "Cmcm", "share_of_atoms": 0.5, "formation_energy_eV_per_atom": -0.795, "structure_is_from": "the Materials Project"}], "energy_above_that_mixture_meV_per_atom": 112}, "structure": {"cell": {"a": 5.056, "c": 4.682}, "sites": [["Sr", "1a", 0, 0, 0], ["Ca", "1c", 0.5, 0.5, 0], ["Sn", "2e", 0, 0.5, 0.5]], "relaxed_in": "r²SCAN", "before_relaxation": {"source": "a calculated one from the Alexandria database", "space_group": "P4/mmm", "cell": {"a": 5.048, "c": 4.734}, "sites": [["Sr", "1a", 0, 0, 0], ["Ca", "1c", 0.5, 0.5, 0], ["Sn", "2e", 0, 0.5, 0.5]]}}, "notes_on_the_results": {"notes": ["Another structure of this formula, one from Alexandria in space group Pmc2_1, lies 81 meV per atom below the crystal. That structure has a formation energy of −0.741 eV per atom and 32.7 Å³ per atom, and is listed with 8 atoms in its primitive cell. On its own mesh of k-points, that structure's gap is zero in r²SCAN.", "No moments survive from a start with parallel spins.", "Its electrons could fill whole bands, but these overlap the next by at least 1.29 eV."]}, "run_times": {"relaxation_and_ground_state": ["The learned potential PET-MAD, first guess at the structure, which DFT may not use (4 atoms): 15 s on 4 vCPUs (AMD EPYC).", "r²SCAN single point, 3 runs (4 atoms): from 7 s (250 k-points, light settings) to 10 s (250 k-points, spin-polarised, light settings) on 4 vCPUs (Intel Xeon), summing to 26 s.", "r²SCAN relaxation (4 atoms, 320 k-points, 5 steps): 17 s on 4 vCPUs (Intel Xeon).", "r²SCAN relaxation (4 atoms, 1,764 k-points, 5 steps): 16 s on 16 vCPUs (Intel Xeon).", "r²SCAN single point with band energies (4 atoms, 360 k-points, bands at 183 k-points): 21 s on 4 vCPUs (Intel Xeon).", "r²SCAN single point with density of states (4 atoms, 1,372 k-points): 21 s on 4 vCPUs (Intel Xeon).", "r²SCAN+SOC single point with density of states (4 atoms, 1,372 k-points): 20 s on 16 vCPUs (Intel Xeon).", "Together these used 16 vCPU-minutes."]}}